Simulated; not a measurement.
{"formula": "Ca4GeN4", "space_group": "P2_1/c", "property": "band gap under pressure", "method": {"name": "r²SCAN, from cells of slightly less and more volume with the shape and atoms relaxed, at 0 K", "program": "dft", "known_error": "In our tests of r²SCAN on nine mostly stiff crystals without moments, the gap's dE/d ln V was on average 1.0 eV from the measured one and its dE/dP 7 meV per GPa, though a soft crystal's error per GPa can be many times that."}, "notes": ["The remaining notes are on the crystal's structure and ground state.", "The gap in r²SCAN is typically 20 to 30% too narrow, by our tests."], "values": {"gap_slope_with_pressure_meV_per_GPa": 24.2, "gap_slope_with_log_volume_eV": -2.18, "least_direct_gap_slope_with_log_volume_eV": -2.18, "hydrostatic_bulk_modulus_GPa": 90.2}, "structure": {"cell": {"a": 9.232, "b": 6.027, "c": 11.107, "beta": 116.35}, "sites": [["Ca", "4e", 0.0476, 0.0766, 0.3793], ["Ca", "4e", 0.155, 0.0837, 0.1547], ["Ca", "4e", 0.3533, 0.656, 0.2303], ["Ca", "4e", 0.4222, 0.2443, 0.4557], ["Ge", "4e", 0.2304, 0.6405, 0.4473], ["N", "4e", 0.0884, 0.7466, 0.5144], ["N", "4e", 0.1643, 0.0846, 0.8135], ["N", "4e", 0.3024, 0.612, 0.8839], ["N", "4e", 0.4036, 0.5188, 0.6096]], "relaxed_in": "r²SCAN", "starting_structure": "a measured one from the Crystallography Open Database"}, "ground_state": {"method": "r²SCAN", "program": "dft", "energy_above_hull_meV_per_atom": 0, "band_gap_eV": 1.84, "magnetic_order": "none"}, "notes_on_the_results": {"notes": ["With 2% less and more volume (steps of 0.02 in ln V), and the shape and atoms relaxed, the pressure changes by +1.89 and −1.72 GPa, which is a bulk modulus of 90.2 GPa. Each 1% of volume changes a by 0.28%, b by 0.33% and c by 0.41%, and the angles too.", "The r²SCAN gap changes by +44 meV when squeezed and by −43 meV when stretched, so dE/d ln V is −2.18 eV and dE/dP is 24.2 meV per GPa.", "The gap stays direct, so the least direct gap has nearly the same slope."]}, "run_times": {"this_property": ["r²SCAN relaxation in a fixed cell, 7 runs (36 atoms, 72 k-points): from 20 s (3 steps) to 52 s (4 steps) on 16 vCPUs (AMD EPYC), summing to 4.5 min.", "r²SCAN single point with band energies, 3 runs (36 atoms, bands at 41 k-points): from 17 s (24 k-points) to 19 s (16 k-points) on 16 vCPUs (AMD EPYC), summing to 55 s.", "Together these used 87 vCPU-minutes."]}}